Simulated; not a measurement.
{"formula": "WB", "space_group": "Cmcm", "property": "Bader charges", "method": {"name": "r²SCAN, with Bader's analysis of the density", "program": "our DFT code", "known_error": "In our tests on over 100 crystals, our DFT code's and VASP's mean charges of an element differed by 0.01 e in the median, and by about 0.3 e at most, in perchlorates, where our DFT code's match a calculation with all the electrons."}, "notes": ["A Bader charge is not an oxidation state: in a salt it's usually smaller, and in an alloy it also counts how the atoms share the space.", "Our own script averages the atoms' charges, and gives any maximum of the density on a bond between two like atoms of a non-metal or metalloid to those atoms.", "Electrons between the atoms, as in an electride, count as an atom's unless the density has a maximum there.", "The values leave out spin–orbit coupling.", "The remaining notes are on the crystal's structure and ground state.", "A real form can lie above another if it is made at high pressure or temperature. DFT can also misrank two forms, as r²SCAN puts rutile above anatase, and hcp Co above bcc."], "values": {"mean_charges_e": {"W": 0.81, "B": -0.81}, "mean_basin_volumes_Å3": {"W": 12.8, "B": 7.9}}, "structure": {"cell": {"a": 3.161, "b": 8.456, "c": 3.096}, "sites": [["W", "4c", 0, 0.1446, 0.25], ["B", "4c", 0, 0.4387, 0.25]], "relaxed_in": "r²SCAN", "starting_structure": "a calculated one from the Materials Project"}, "ground_state": {"method": "r²SCAN", "program": "our DFT code", "energy_above_hull_meV_per_atom": 15, "magnetic_order": "none"}, "notes_on_the_results": {"notes": ["The remaining notes are on the crystal's structure and ground state.", "The crystal lies 15 meV per atom above another structure of this formula, a measured one (COD 9008954) in space group I4_1/amd."]}, "run_times": {"this_property": ["Our DFT code, r²SCAN single point with Bader charges (4 atoms, 4,992 k-points): 11 s on 4 vCPUs (AMD EPYC)."]}}